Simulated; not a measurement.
{"material": "rutile TiO₂ with 1 Si for Ti in 8 formula units, as a (101) film clamped to the lattice of MoO₂", "wanted": "its permittivity, soft modes and gap, as a capacitor's dielectric", "series": ["rutile TiO₂ with 1 M for Ti in 8 formula units, as a (101) film clamped to the lattice of MoO₂: M changes", "rutile TiO₂ with 1 Si for Ti in 8 formula units, as a (hkl) film clamped to the lattice of MoO₂: the film's plane changes", "rutile TiO₂ with 1 Si for Ti in 8 formula units, as a (101) film clamped to the lattice of an electrode: the electrode changes"], "method": "Plane-wave PAW DFT in VASP 6.6.1 (a patched build, r10), at 0 K and without spin, in a neutral periodic cell, Ti₇SiO₁₆. It has a cutoff of 600 eV, mostly the GW potentials, a correction for Pulay stress, and 16 k-points, moved a quarter of a step off Γ. The learned potential PET-MAD searched for distortions from 33 shaken starts, and PBEsol relaxed its lowest 2 minima and went on from the lowest. Each functional relaxed the atoms and the lattice itself, and went on downhill wherever a vibration at Γ was unstable, alone or with a strain, whose stiffness was taken from the learned potential. So only distortions with this cell's period were tried. The film is a bulk cell with no surfaces, which can stretch and shear out of its plane. Its strain is counted from the stress-free cell's lattice in the same functional, with the shear that its dopants' order gives it, and is positive in tension. The electrode gives only its lattice, which is relaxed in that functional without spin, in a cell that lets its Mo atoms pair. The misfit is between the two crystals' lattices, each averaged to its ideal phase's symmetry. Force constants are by central differences: along all 69 directions in PBEsol, and along the soft and polar ones (9 in r²SCAN+rVV10 and 10 in the LDA) in the others, with PBEsol's between the rest. Optical permittivities and Born charges are by perturbation theory, which VASP doesn't have for meta-GGAs. So each permittivity that is labelled r²SCAN+rVV10 has that functional's structure and forces, but PBEsol's optical part and Born charges on that structure. For fields of 1 MV/cm, the atoms are relaxed at fixed strain under the field's forces on their zero-field Born charges, with the symmetry that the field leaves. Gaps are on a finer mesh through Γ. A hybrid's is for the r²SCAN+rVV10 structure, as PBEsol's gap there plus the hybrid's change from it on a coarse mesh. The dielectric-dependent hybrid is PBE0 with its share of exact exchange set to 1 over PBEsol's mean optical permittivity there.", "definitions": "Permittivities are relative and at fixed strain, for one domain with classical ions at 0 K, and have no part from moving walls, hopping defects or carriers. a, b and c are the conventional axes of the ideal rutile structure, as this cell deforms them. Where it shears them, values along a, b and c are along the three perpendicular directions that lie nearest to them. A mean is a third of the trace. A numerical range is for every force constant being 0.1 eV/Å² stiffer or softer, and a permittivity is given as over a value where a direction that carries a dipole is too flat to resolve. The permittivity between two fields is the change in electric displacement over the change in field, each applied to the relaxed cell. An axis's soft mode is the lowest transverse vibration that gives at least a tenth of the ions' permittivity along it, or else the one that gives most. Where several give about a tenth, a slight change in the forces can change which that is. Even with no strain, a film's plane can split equal vibrations, and so their share. A negative frequency is an imaginary one. A polar distortion is one that allows a polarisation which the ions on their ideal sites wouldn't, and may be only a dopant's off-centring. Shifts are from the nearest ideal sites, less the anions' mean shift. Their polarisation has no part from the electrons, and includes that of the atoms that move around a dopant or vacancy, which isn't ferroelectricity. Space groups hold within 0.012 Å, and coordinations are Hoppe's effective ones. A cell's framework is the bonds of the cations on Ti's sites, up to 1.3 times each one's mean length. The cell counts as its phase while it keeps most of the ideal framework's bonds, gains few others, and keeps roughly its shape, so it may be tilted, distorted, or rebuilt around a dopant.", "known_errors": ["Against measurements, where the first method is judged by marks that were set beforehand. In these checks alone, a cell with any polar distortion counts as having a 1/ε of 0, since none of the measured crystals is ferroelectric.", "1/ε of rutile, anatase, SnO₂ and GeO₂ at room temperature, in r²SCAN+rVV10, PBEsol and the LDA: 7 values are off by a mean 27%, 31% and 21%, or with signs −23%, −31% and −19% (mark 20%). That misses.", "1/ε of rutile, titanates and BaZrO₃ under 50 K, in r²SCAN+rVV10, PBEsol and the LDA: 6 values are off by a mean 32%, 49% and 31%, or with signs −27%, −49% and −2.7% (mark 20%). That misses.", "1/ε between undoped oxides or their axes, in r²SCAN+rVV10, PBEsol and the LDA: 20 changes are off by 23%, 24% and 26% of their mean size (mark 50%); the sign is right in 20, 20 and 20 of 20 (mark 80%). That passes. Scored again afterwards, with each polar cell's own permittivity: 20 changes are off by 24%, 26% and 26% of their mean size; the sign is right in 20, 19 and 20 of 20.", "1/ε with doping or alloying, in rutile, perovskites and MgO, where Al in rutile has only a sign, in r²SCAN+rVV10, PBEsol and the LDA: 7 changes are off by 132%, 122% and 136% of their mean size (mark 50%); the sign is right in 8, 5 and 7 of 10 (mark 80%). That misses. Scored again afterwards, with each polar cell's own permittivity: 7 changes are off by 62%, 72% and 63% of their mean size; the sign is right in 8, 6 and 7 of 10.", "Anatase's soft mode under strain, with no measurement on strained rutile, in r²SCAN+rVV10, PBEsol and the LDA: 3 changes are off by 113%, 121% and 62% of their mean size (mark 50%); the sign is right in 3, 3 and 3 of 3 (mark 100%). That misses.", "SrTiO₃'s permittivity between ±1 MV/cm at room temperature, from a fit that is probably extrapolated, and which of two directions in rutile a field lowers more, in r²SCAN+rVV10, PBEsol and the LDA: 1 value is off by 39%, 54% and 17%, or with signs 39%, 54% and 17% (mark 30%); the sign is right in 1, 1 and 1 of 1 (mark 100%). That misses.", "Undoped oxides' soft modes at room temperature, in r²SCAN+rVV10, PBEsol and the LDA: 11 values are off by a mean 17%, 27% and 15%, or with signs −14%, −27% and −9% (mark 15%). That misses.", "Lattice constants from rutile to RuO₂, IrO₂ and SnO₂, in r²SCAN+rVV10, PBEsol and the LDA: 6 changes are off by 10%, 17% and 16% of their mean size (mark 20%); the sign is right in 6, 6 and 6 of 6 (mark 100%). That passes.", "Undoped oxides' lattice constants at room temperature, in r²SCAN+rVV10, PBEsol and the LDA: 12 values are off by a mean 0.2%, 0.3% and 1.2%, or with signs −0.2%, −0.3% and −1.2% (mark 0.5%). That passes.", "Undoped oxides' optical permittivity, which for the first method is PBEsol's on its structure, in r²SCAN+rVV10, PBEsol and the LDA: 7 values are off by a mean 15%, 16% and 15%, or with signs 15%, 16% and 15% (mark 10%). That misses.", "Undoped oxides' gaps, mostly optical ones, in HSE06, the dielectric-dependent hybrid, r²SCAN+rVV10, PBEsol and the LDA: 18 values are off by a mean 8%, 6%, 29%, 42% and 40%, or with signs −2.6%, 3.0%, −29%, −42% and −40% (mark 10%); 11 changes are off by 38%, 20%, 38%, 48% and 43% of their mean size (mark 50%); the sign is right in 10, 11, 10, 9 and 10 of 11 (mark 80%). That passes.", "Undoped rutile TiO₂ is much too soft here. Its permittivity in r²SCAN+rVV10 is about 270 along a and 440 along c, against a measured 90 and 167 at room temperature, and 115 and 251 at 4 K (Samara and Peercy). So it probably turns polar too readily with strain or dopants. In PBEsol even the stress-free crystal distorts, by its vibration at (½, ½, ¼), which the real one doesn't.", "A ferroelectric cell's permittivity is that of one frozen domain. So a dopant or strain that makes it more polar can lower it here, and yet raise it at room temperature, by bringing the Curie point nearer. No such permittivity has a check against measurements.", "A finer k-mesh moved a soft mode's force constant by up to 0.1 eV/Å² in rutile, anatase and SrTiO₃, which is about 3% of a permittivity of 100, and 30% of one of 1,000. Equivalent axes can differ by as much. Four cases were repeated whole on finer meshes, which moved their gaps by under 1%.", "In the first 63 repeats in Quantum ESPRESSO, with other potentials, PBEsol's 1/ε differed by a median 3%. Soft crystals differed more: KTaO₃'s permittivity was about 330 here and 2,500 there, and BaO's 109 and 75.", "A doped cell is one arrangement, and not an average over them. So the arrangement, and the cell's shape, can decide the sign of a change, and of a trend with the share.", "The learned potential slightly favours polar forms. Of the first 135 cells that were searched again from another seed, two ended lower, by 1 and 4 meV per formula unit. "], "doubts": ["Some of these results are doubtful; see the notes after them."], "static_permittivity_normal_to_the_film": {"r²SCAN+rVV10": 57.2, "PBEsol": 60.4, "LDA": 61.3}, "static_permittivity_along_a_b_c": {"r²SCAN+rVV10": [81.0, 99.0, 79.0], "PBEsol": [74.6, 87.3, 84.7], "LDA": [80.8, 94.5, 90.1]}, "mean_static_permittivity": {"r²SCAN+rVV10": 86.3, "PBEsol": 82.2, "LDA": 88.5}, "principal_static_permittivities": {"r²SCAN+rVV10": [54.6, 89.7, 115], "PBEsol": [54.7, 81.8, 110], "LDA": [53.0, 80.7, 132]}, "optical_permittivity_along_a_b_c": {"PBEsol on the r²SCAN+rVV10 structure": [5.68, 5.87, 7.62], "PBEsol": [5.64, 5.81, 7.56], "LDA": [5.8, 6.01, 7.73]}, "normal to the film": {"static_permittivity's_numerical_range": {"r²SCAN+rVV10": [56.1, 58.3], "PBEsol": [59.1, 61.7], "LDA": [60.0, 62.6]}, "permittivity_between_fields_of_±1_MV_per_cm": {"r²SCAN+rVV10": 57.5, "PBEsol": 60.4, "LDA": 61.5}, "polarisation_gained_in_each_field_uC_per_cm2": {"r²SCAN+rVV10": [4.94, 5.06], "PBEsol": [5.22, 5.3], "LDA": [5.29, 5.42]}, "energy_stored_in_each_field_J_per_cm3": {"r²SCAN+rVV10": [2.47, 2.54], "PBEsol": [2.6, 2.64], "LDA": [2.63, 2.72]}}, "soft_mode_along_a_b_c_per_cm": {"r²SCAN+rVV10": [89, 51, 111], "PBEsol": [89, 59, 113], "LDA": [91, 53, 111]}, "its_share_of_the_ions'_permittivity": {"r²SCAN+rVV10": [0.17, 0.29, 0.14], "PBEsol": [0.15, 0.27, 0.16], "LDA": [0.12, 0.16, 0.22]}, "the_cell's_lowest_and_highest_optical_vibration_per_cm": {"PBEsol": [59, 811]}, "gap_eV": {"r²SCAN+rVV10": 2.6, "PBEsol": 2.25, "LDA": 2.18, "HSE06": 3.79, "dielectric-dependent hybrid": 3.67}, "dielectric-dependent_hybrid's_share_of_exact_exchange": 0.157, "space_group": {"r²SCAN+rVV10": "P1, with a polar distortion", "PBEsol": "P1, with a polar distortion", "LDA": "P1, with a polar distortion"}, "a_b_c_A": {"r²SCAN+rVV10": [4.646, 4.848, 2.88], "PBEsol": [4.654, 4.846, 2.874], "LDA": [4.601, 4.814, 2.856]}, "angles_deg": {"r²SCAN+rVV10": [90.3, 92.8, 90.0], "PBEsol": [90.2, 92.6, 89.9], "LDA": [90.2, 93.1, 90.1]}, "volume_per_formula_unit_A3": {"r²SCAN+rVV10": 32.4, "PBEsol": 32.37, "LDA": 31.58}, "mean_polar_shift_of_Ti_along_a_b_c_A": {"r²SCAN+rVV10": [0.02, -0.008, 0.005], "PBEsol": [0.022, -0.009, 0.005], "LDA": [0.017, -0.008, 0.007]}, "polarisation_of_the_ions'_shifts_by_formal_charges_uC_per_cm2": {"r²SCAN+rVV10": 5.1, "PBEsol": 4.4, "LDA": 4.7}, "as_a_film": {"normal_along_a_b_c": [0.54, 0.0, 0.84], "electrode's_a_c_A": {"r²SCAN+rVV10": [4.848, 2.781], "PBEsol": [4.846, 2.773], "LDA": [4.814, 2.758]}, "strain_of_a_c_that_sets_the_plane_percent": {"r²SCAN+rVV10": [6.8, -4.81], "PBEsol": [6.48, -4.8], "LDA": [6.83, -4.72]}, "mean_stress_in_the_plane_GPa": {"r²SCAN+rVV10": 10.0, "PBEsol": 8.5, "LDA": 11.2}, "energy_over_the_stress-free_cell_meV_per_formula_unit": {"r²SCAN+rVV10": 120.5, "PBEsol": 100.4, "LDA": 136.6}}, "what_explains_them_in_r²SCAN+rVV10": {"by_element": {"Ti": {"mean_bond_A": 1.939, "shortest_bond_A": 1.823, "coordination": 5.2, "largest_shift_A": 0.28, "mean_PBEsol_born_charge_along_a_b_c_e": [4.88, 5.11, 7.08]}, "Si": {"mean_bond_A": 1.747, "shortest_bond_A": 1.695, "coordination": 5.0, "largest_shift_A": 0.33, "mean_PBEsol_born_charge_along_a_b_c_e": [4.04, 4.35, 5.56]}, "O": {"largest_shift_A": 0.27, "mean_PBEsol_born_charge_along_a_b_c_e": [-2.39, -2.51, -3.44]}}, "framework's_bonds": {"ideal": 48, "lost": 3, "new": 0}, "valence_edge": {"over_the_mean_potential_at_the_oxygen_cores_eV": 122.57, "elements'_shares": {"O": 0.95, "Ti": 0.05}}, "conduction_edge": {"over_the_mean_potential_at_the_oxygen_cores_eV": 125.17, "elements'_shares": {"Ti": 0.95, "O": 0.05}}}, "changes": {"from": "rutile TiO₂ with 1 Si for Ti in 8 formula units, stress-free", "1000 over the mean static permittivity": {"r²SCAN+rVV10": 1.2, "PBEsol": 3.0, "LDA": 0.7, "methods_agree_on_the_sign": "yes"}, "the gap, in eV": {"r²SCAN+rVV10": 0.38, "PBEsol": 0.39, "LDA": 0.37, "HSE06": 0.36, "dielectric-dependent hybrid": 0.53, "methods_agree_on_the_sign": "yes"}}, "r²SCAN+rVV10_structure": {"cell_A": [[4.654, 4.839, 0.099], [4.636, -4.857, 0.093], [-4.242, 0.042, -5.842]], "fractional_positions": {"Ti": "0.3978 0.8657 0.7462; 0.8508 0.3868 0.7529; 0.2299 0.2381 0.5007; 0.6281 0.1479 0.2504; 0.0224 0.9936 0.9967; 0.7870 0.7602 0.4932; 0.4630 0.5097 0.0051", "Si": "0.1255 0.5773 0.2503", "O": "0.3677 0.1897 0.7578; 0.3806 0.5748 0.7554; 0.0536 0.7237 0.4736; 0.4038 0.7357 0.4683; 0.1317 0.3245 0.2488; 0.1160 0.9506 0.2550; 0.1961 0.5156 0.0247; 0.8814 0.0616 0.7392; 0.8719 0.6833 0.7520; 0.5590 0.2493 0.5074; 0.9402 0.2611 0.5016; 0.6202 0.4316 0.2526; 0.3075 0.9951 0.9990; 0.6889 0.0063 0.9925; 0.6307 0.8160 0.2460; 0.8462 0.5018 0.0307"}}, "notes_on_the_results": {"doubts": ["In r²SCAN+rVV10, PBEsol and the LDA the cell is polar, so its permittivity may be a frozen ferroelectric's, and far from that at room temperature."]}, "run_times": ["a search with the learned potential PET-MAD, 3 runs (12 to 24 atoms): 35 to 131 s each on 16 vCPUs (AMD EPYC, Intel Xeon).", "PBEsol relaxation in VASP, 7 runs (12 to 24 atoms): 153 to 828 s each on 16 vCPUs (AMD EPYC, Intel Xeon).", "PBEsol forces on displaced atoms in VASP, 16 runs (24 atoms): 578 to 1,499 s each on 16 vCPUs (AMD EPYC, Intel Xeon).", "r²SCAN+rVV10 relaxation in VASP, 3 runs (12 to 24 atoms): 631 to 1,123 s each on 16 vCPUs (AMD EPYC).", "PBEsol permittivity and Born charges by perturbation theory in VASP, 3 runs (24 atoms): 942 to 1,327 s each on 16 vCPUs (AMD EPYC).", "r²SCAN+rVV10 forces on displaced atoms in VASP, 10 runs (24 atoms): 687 to 959 s each on 16 vCPUs (AMD EPYC, Intel Xeon).", "r²SCAN+rVV10 relaxation under constant forces in VASP, 3 runs (24 atoms): 940 to 1,440 s each on 16 vCPUs (AMD EPYC).", "r²SCAN+rVV10 levels on a fine mesh in VASP (24 atoms): 658 s on 16 vCPUs (AMD EPYC).", "PBEsol relaxation under constant forces in VASP, 2 runs (24 atoms): 181 to 270 s each on 16 vCPUs (AMD EPYC, Intel Xeon).", "PBEsol levels on a fine mesh in VASP, 3 runs (24 atoms): 146 to 299 s each on 16 vCPUs (AMD EPYC, Intel Xeon).", "LDA relaxation in VASP, 3 runs (12 to 24 atoms): 269 to 441 s each on 16 vCPUs (AMD EPYC, Intel Xeon).", "LDA forces on displaced atoms in VASP, 6 runs (24 atoms): 201 to 659 s each on 16 vCPUs (AMD EPYC, Intel Xeon).", "LDA permittivity and Born charges by perturbation theory in VASP (24 atoms): 794 s on 16 vCPUs (AMD EPYC).", "LDA relaxation under constant forces in VASP, 2 runs (24 atoms): 317 to 385 s each on 16 vCPUs (AMD EPYC).", "LDA levels on a fine mesh in VASP (24 atoms): 204 s on 16 vCPUs (Intel Xeon).", "HSE06 single point in VASP, 2 runs (24 atoms): 532 to 583 s each on 32 vCPUs (AMD EPYC).", "dielectric-dependent hybrid single point in VASP (24 atoms): 574 s on 32 vCPUs (AMD EPYC)."]}